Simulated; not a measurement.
{"formula": "MgSnO3", "space_group": "I4/mcm", "property": "effective masses", "method": {"name": "r²SCAN without spin–orbit coupling or phonons, as the bare bands' conductivity masses, averaged over each edge's carriers at 300 K", "program": "The DFT code and BoltzTraP2 26.3.1", "known_error": "In our tests against HSE06 with spin–orbit coupling, r²SCAN's mean masses were 8% off for the electrons of 12 semiconductors and 13% off for the holes of nine, which were mostly too light."}, "notes": ["A carrier's mass is the harmonic mean over directions.", "The distance to the next band is the least at one k-point, among the states within 0.1 eV of the edge.", "Values are capped at 50 mₑ. A heavier mass is only rough, and the interpolation's noise can make it far too light.", "Coordinates of k are in the reciprocal axes of the conventional cell.", "The remaining notes are on the crystal's structure and ground state.", "The gap of an oxide of Zn, Cd, In or tetravalent Sn in r²SCAN is often half the real one."], "values": {"electron_mass_mₑ": 0.27, "electron_masses_by_direction_mₑ": {"in the ab plane": 0.26, "along c": 0.28}, "electron_density_of_states_mass_mₑ": 0.26, "effective_density_of_conduction_states_at_300_K_per_cm3": 3.4e+18, "conduction_bottom_at": "Γ", "distance_to_the_next_conduction_band_eV": 2.64, "hole_mass_mₑ": 2.3, "hole_masses_by_direction_mₑ": {"in the ab plane": 1.6, "along c": "over 50"}, "hole_density_of_states_mass_mₑ": 15, "effective_density_of_valence_states_at_300_K_per_cm3": 1.5e+21, "valence_top_at": "zone-boundary point k = (0.5, 0.5, 0)", "distance_to_the_next_valence_band_eV": 0.0}, "structure": {"cell": {"a": 5.491, "c": 7.815}, "sites": [["Mg", "4b", 0, 0.5, 0.25], ["Sn", "4c", 0, 0, 0], ["O", "4a", 0, 0, 0.25], ["O", "8h", 0.1615, 0.6615, 0]], "relaxed_in": "r²SCAN", "starting_structure": "a guess, made by putting other elements into another crystal's structure, and relaxing or resizing it with learned potentials"}, "ground_state": {"method": "r²SCAN", "program": "dft", "energy_above_hull_meV_per_atom": 369, "magnetic_order": "none"}, "notes_on_the_results": {"notes": ["Holes, whose edge lies at the zone-boundary point k = (0.5, 0.5, 0): 1.56 mₑ in the ab plane and over 100 along c, with a harmonic mean of 2.32. Their density-of-states mass, with all bands and valleys, is 15.2 mₑ. At the edge's own wavevector, the next band lies 0.03 eV lower. Among the states within 0.1 eV of the edge, that vertical distance falls to zero.", "The remaining notes are on the crystal's structure and ground state.", "Another structure of this formula, one from the Materials Project in space group R-3, lies 360 meV per atom below the crystal."]}, "run_times": {"this_property": ["r²SCAN single point with band energies, 2 runs (10 atoms, 75 k-points): 4 s (bands at 1 k-point) and 6 s (bands at 50 k-points) on 4 vCPUs (AMD EPYC).", "r²SCAN single point with band energies, 5 runs (10 atoms, 75 k-points): from 5 s (bands at 259 k-points) to 8 s (bands at 320 k-points) on 16 vCPUs (AMD EPYC), summing to 34 s.", "BoltzTraP2, band interpolation and Boltzmann transport (10 atoms, 5 bands, 810 irreducible k-points): 44 s on 4 vCPUs (AMD EPYC).", "Together these used 13 vCPU-minutes."]}}